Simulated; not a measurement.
{"formula": "LaCu4P2", "space_group": "R-3m", "property": "orbital make-up of the electronic states", "method": {"name": "r²SCAN, with Löwdin's projections of the states", "program": "our DFT code", "known_error": "In our tests on 61 crystals, our DFT code and VASP agreed within 0.05 eV on a centre and 1 point on a share nine times in ten, but another choice of orbitals often changes a share by 10 to 60% of itself, and typically moves a centre by 0.1 eV, or by 0.3 for an early metal's d and 0.7 for a metal's p."}, "notes": ["Our DFT code projects the states on free atoms' orbitals, made orthogonal by Löwdin's method, and our own script averages over energy, so counts and shares are approximate.", "A shell's centre is the mean energy of the middle 80% of its filled states, over all its element's atoms, and its marks are the means around their 10% and 90% points. Its count includes its share of the bonds, so a formally empty shell has one too.", "Energies are from the Fermi level, and states are counted down to −12 eV, or −17 for La 5d and P 3p. A shell may have gaps between its marks, so its centre is a mean and needn't be a level. Weight in a distant band can pull a mark far out, and the centre too.", "Densities of states are of both spins, and are converged to about 5%, except beside narrow peaks and in dips. Those at the Fermi level are averaged over about 0.1 eV, so beside a steep edge they take in its tail.", "The rest of the states lies in shells that aren't named, such as most elements' outer s, or in no orbital, as between the atoms. Most metals' empty p shells aren't projected on, so their neighbours' counts and shares take in part of that weight.", "The d shell of La is wide enough to take in part of the neighbours' states, so its weight in the filled states and at the Fermi level can be too high.", "The f shell of La is empty in the free atom, so its count is mixed in from other states, and its weight in the filled states and at the Fermi level depends much on the projection."], "caution": "The crystal's structure or ground state is in some doubt; see the notes after the results.", "values": {"filled_shells": {"La 5d": {"electrons_per_atom": 2.4, "centre_eV": -3.08, "lower_mark_eV": null, "upper_mark_eV": -0.5}, "La 4f": {"electrons_per_atom": 0.2, "centre_eV": -2.26, "lower_mark_eV": -5.9, "upper_mark_eV": -0.3}, "Cu 3d": {"electrons_per_atom": 9.7, "centre_eV": -3.54, "lower_mark_eV": -5.0, "upper_mark_eV": -2.2}, "P 3p": {"electrons_per_atom": 4.0, "centre_eV": -4.29, "lower_mark_eV": -6.8, "upper_mark_eV": -1.3}}, "states_at_the_fermi_level_per_eV_per_atom": 0.17, "mean_states_per_eV_per_atom_in_ranges_from_the_fermi_level": {"−1.5 to 0 eV": 0.34, "−0.3 to 0 eV": 0.19, "0 to 0.3 eV": 0.17, "0 to 1.5 eV": 0.26}, "shares_at_the_fermi_level_percent": {"La 5d": 42, "Cu 3d": 13, "P 3p": 13, "La 4f": 5, "the rest": 28}, "states_at_the_fermi_level_per_eV_per_atom_of_its_element": {"La 5d": 0.49, "La 4f": 0.055, "Cu 3d": 0.038, "P 3p": 0.075}}, "structure": {"cell": {"a": 4.026, "c": 22.869}, "sites": [["La", "3a", 0, 0, 0], ["Cu", "6c", 0, 0, 0.1476], ["Cu", "6c", 0, 0, 0.436], ["P", "6c", 0, 0, 0.2487]], "relaxed_in": "r²SCAN", "starting_structure": "a calculated one from the Alexandria database"}, "ground_state": {"method": "r²SCAN", "program": "our DFT code", "energy_above_hull_meV_per_atom": 25, "magnetic_order": "none"}, "notes_on_the_results": {"notes": ["Part of La 5d lies far down, among the s bands, which pull its lower mark down to −9.1 eV, so that isn't given as a value.", "Within 1.5 eV of the Fermi level the density of states, per eV and atom and averaged over about 0.1 eV, is highest (0.64) at +1.45 eV. Within 1.5 eV of the Fermi level it is lowest (0.12) at +0.85 eV.", "The remaining notes are on the crystal's structure and ground state.", "The crystal lies 25 meV per atom above another structure of this formula, one from the Materials Project in space group Pnnm."]}, "run_times": {"this_property": ["Our DFT code, r²SCAN single point with density of states (7 atoms, 10×10×10 k-mesh, 19×19×19 k-mesh for the density of states): 36 s on 16 vCPUs (AMD EPYC)."]}}